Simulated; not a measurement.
{"formula": "Ba3PBr2", "space_group": "Fddd", "property": "relaxed structure and formation energy", "method": {"name": "r²SCAN+rVV10", "program": "dft"}, "notes": ["A learned potential took the relaxation's first steps, and DFT finished it. No distortion of lower symmetry was looked for, except any that an order of spins or orbitals brings, so the crystal may be unstable against one.", "The hull is built from a list of measured and predicted phases of these elements, in the same method. Most of those were relaxed by a learned potential and then loosely by DFT, which in a few left the potential's cell as it was.", "The states at the Fermi level are averaged over about 0.1 eV.", "A label such as Ba1 counts that element's sites, in the structure's order.", "The formation energy is relative to bcc Ba, black P (measured enthalpies usually start from red P or else from white P, which lies higher) and solid Br₂.", "Our list of phases has no other structure of this formula, so none was compared."], "values": {"formation_energy_eV_per_atom": -1.889, "energy_above_hull_meV_per_atom": 0, "cohesive_energy_eV_per_atom": 4.09, "band_gap_eV": 0.0, "states_at_fermi_level_per_eV_per_atom": 0.37, "unenhanced_sommerfeld_coefficient_mJ_per_K2_per_mol_of_atoms": 0.87, "density_g_per_cm3": 4.66, "volume_Å3_per_atom": 35.77, "magnetic_order": "none", "dimensions_of_bonding": 3, "is_polar": false, "nearest_neighbours_Å": {"Ba–P": 3.14, "Ba–Br": 3.3}, "neighbours": {"Ba1": "2 P at 3.14 Å and 4 Br (2 at 3.30 and 2 at 3.41 Å) [BaP₂Br₄ octahedron, angles 83 to 96°]", "Ba2": "2 P at 3.14 and 3.15 Å and 4 Br at 3.33 to 3.45 Å [BaP₂Br₄ octahedron, angles 84 to 95°]", "P": "6 Ba (4 at 3.14 and 2 at 3.15 Å)", "Br1": "6 Ba (2 at 3.30, 2 at 3.35 and 2 at 3.42 Å)", "Br2": "6 Ba (2 at 3.33, 2 at 3.41 and 2 at 3.45 Å)"}, "lowest_mixture_of_other_formulas": [{"formula": "Ba2PBr", "space_group": "R-3m", "share_of_atoms": 0.667, "formation_energy_eV_per_atom": -1.852, "structure_is_by_analogy": true}, {"formula": "BaBr2", "space_group": "Pnma", "share_of_atoms": 0.25, "formation_energy_eV_per_atom": -2.556, "structure_is_from": "the Materials Project"}, {"formula": "Ba", "share_of_atoms": 0.083}], "energy_above_that_mixture_meV_per_atom": -15}, "structure": {"origin_choice": 2, "cell": {"a": 9.35, "b": 13.181, "c": 27.864}, "sites": [["Ba", "16e", 0.3508, 0.125, 0.125], ["Ba", "32h", 0.1147, 0.3637, 0.2127], ["P", "16g", 0.125, 0.125, 0.0414], ["Br", "16g", 0.125, 0.125, 0.3765], ["Br", "16g", 0.125, 0.125, 0.5442]], "relaxed_in": "r²SCAN+rVV10", "before_relaxation": {"source": "a calculated one from the Alexandria database", "space_group": "Fddd", "origin_choice": 2, "cell": {"a": 9.515, "b": 13.384, "c": 28.234}, "sites": [["Ba", "16e", 0.3468, 0.125, 0.125], ["Ba", "32h", 0.1133, 0.3618, 0.2133], ["P", "16g", 0.125, 0.125, 0.0413], ["Br", "16g", 0.125, 0.125, 0.3764], ["Br", "16g", 0.125, 0.125, 0.5442]]}}, "notes_on_the_results": {"notes": ["Through its 2 P and 4 Br, each Ba shares edges with 12 Ba, and corners with 6 Ba (Ba–P/Br–Ba 174 to 179°).", "The relaxed crystal is itself among the listed phases, one from Alexandria.", "No moments survive from a start with parallel spins."], "on_the_method": {"known_error": "On compounds with a large volume per atom in our tests, it missed measured formation enthalpies by 0.06 eV per atom and volumes by 1.7% on average. Its competing phases and elements may have used any of our builds. Put on one zero, their energies agreed within 0.13 meV per atom in nine of ten, but about one magnetic run in fifty ended in another state."}}, "run_times": {"relaxation_and_ground_state": ["The learned potential PET-MAD, first guess at the structure, which DFT may not use (24 atoms): 13 s on 4 vCPUs (AMD EPYC).", "r²SCAN+rVV10 single point, 3 runs (24 atoms): from 9 s (48 k-points, light settings) to 24 s (48 k-points, spin-polarised, light settings) on 16 vCPUs (Intel Xeon), summing to 44 s.", "r²SCAN+rVV10 relaxation, 2 runs (24 atoms): 16 s (135 k-points, 2 steps) and 17 s (48 k-points, 5 steps) on 16 vCPUs.", "r²SCAN+rVV10 single point with band energies (24 atoms, 48 k-points, bands at 54 k-points): 15 s on 16 vCPUs (AMD EPYC).", "Together these used 25 vCPU-minutes."]}}